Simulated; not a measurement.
{"title": "GaCl(g) → GaCl*, on GaP(110)", "sort": "adsorption of a growth species", "process": "epitaxy on GaP from the vapour, or its doping, pretreatment or contamination", "equation": "GaCl(g) → GaCl*", "surface": "GaP(110): unreconstructed, and the face of cleavage rather than the usual one of growth. It is clean. In the equation, * marks a group on the surface.", "molecules": ["gallium monochloride"], "series": [{"series": "adsorption of a growth species, as the reaction changes (crystal: GaP; face: (110); cover: none)", "what_changes": "the reaction", "here": "GaCl(g) → GaCl*"}, {"series": "adsorption of a growth species, as the crystal changes (reaction: GaCl(g) → GaCl*; face: (110); cover: none)", "what_changes": "the crystal", "here": "GaP"}, {"series": "adsorption of a growth species, as the face changes (reaction: GaCl(g) → GaCl*; crystal: GaP; cover: none)", "what_changes": "the face", "here": "(110)"}], "method": {"slab": "The slab has 5 atomic layers, and was built at the bulk's r²SCAN+rVV10 lattice constants. Its lowest layer is held, as is the underside's ending of H. The top's reconstruction and cover were chosen, and weren't tested against others. For this record DFT relaxed all but the 24 held atoms of the slab's 72 (Ga₃₀P₃₀H₁₂), in a periodic cell of 11.53 by 10.87 Å at 90° (1.25 nm²) that is 25 Å high. Any DFT that went into making the slab beforehand, as for its lattice constants, was done in our DFT code, another plane-wave PAW code.", "dft": "Plane-wave PAW DFT in VASP 6.6.1, with a cutoff of 500 eV, a 2×2 mesh of k-points shifted from Γ by 0.5 and 0.5 of a step, Gaussian smearing of 0.02 eV and a dipole correction. Each gas is one molecule in a box, at the same cutoff. The PAW datasets are VASP's Cl_h, Ga_d, H_GW and P_h, whose projectors are applied in real space on slabs. Structures were converged on r²SCAN+rVV10's own forces, to 0.03 eV/Å unless a doubt says otherwise, by our optimiser, in which a learned potential only chooses the next point. Each energy is then a single point from a fresh start, with its total moment held at a whole number. Where a closed shell on a slab had orbitals that polarise easily, or a narrow gap, a start with opposed moments was tried too, and a triplet if that won, if the gap was narrow or, in r²SCAN+rVV10, if one atom had filled and empty levels close together. A molecule with a small gap was tried at other total moments. Other methods began from r²SCAN+rVV10's moments, and on a slab kept an open shell's total. The lowest state is given, and that search can miss a lower one. The values in HSE06-D3(BJ), rev-vdW-DF2 and RPBE are such single points on r²SCAN+rVV10's structures, and not those methods' own minima or saddles. RPBE has no dispersion term, so can put a state that dispersion binds, as it does a large adsorbed molecule, far too high. Short launches in RPBE start each run, seed its spins, and print the charges of r²SCAN+rVV10's orbitals, which they then hold still. Their energies and forces, of which VASP can warn, aren't used.", "search": "Where a state's sites or forms were searched, that was done with the potential PET-MAD (PET-MAD-S 1.6, learned from r²SCAN without spin), with D3(BJ) added. DFT relaxed the lowest few, and its lowest is given, passing over any that were seen to have split or swapped atoms. A lower form may exist."}, "known_errors": ["This sort of step hasn't been checked against measurements. Where 17 of our saddles' energies from the gas were set against experiments, mostly for small molecules on silicon and metals, r²SCAN+rVV10 was off by 0.38 eV on average (70% of their mean size), and too low in 16. On the same structures the error was 0.30 eV (55%) in rev-vdW-DF2, 0.28 eV (51%) in RPBE. These checks, and any counts of repeated searches, are from calculations in our DFT code, another code. On our DFT code's structures for 81 cases, VASP's barriers and energies differed from that code's by a mean 0.016 eV in r²SCAN+rVV10 (1.4% of their mean size), by 0.009 eV or less in HSE06-D3(BJ) and RPBE (under 1%), and by 0.031 eV in rev-vdW-DF2 (3%). In the 38 quickest of 64 cases that were repeated whole, r²SCAN+rVV10's values differed by a median 0.013 eV (1%). But three of those searches ended with another path or site, and had values up to fourfold, or 1.5 eV, apart.", "In our DFT code, a finer k-mesh moved barriers and reaction energies by under 0.01 eV on average (under 1%), and by 0.17 eV at most.", "Energies are electronic ones, extrapolated to no smearing, with no zero-point, thermal or entropy terms and no spin–orbit coupling. They hold for this slab and coverage, and the slab's size wasn't varied for this case."], "values": [{"quantity": "adsorption energy", "definition": "The energy with the molecule in the lowest place that was found, less that of the surface and the molecule apart, so it's negative where it binds. No path from the gas was calculated.", "eV": {"r²SCAN+rVV10": -1.56, "HSE06-D3(BJ)": -1.63, "rev-vdW-DF2": -1.3, "RPBE": -0.51}, "agreement": "The slab's 3 methods with dispersion agree on the sign, and span 0.33 eV, or 21% of r²SCAN+rVV10's value. RPBE, without dispersion, has the same sign as r²SCAN+rVV10."}], "notes": ["HSE06-D3(BJ)'s exact exchange is on VASP's coarser grid (PRECFOCK = Fast). "], "states": {"about": "All of these are r²SCAN+rVV10's, unless a key names another method. An atom's number is its place in the cell, and a bonded neighbour is any atom within about 1.3 times the sum of the covalent radii, which at a saddle can be a mere contact. A slab's gap and edges are those of the whole thin slab at its k-points, surface states and underside included, so they aren't the material's own. Those points omit Γ, so they can overstate even the slab's gap, and serve only to compare states. Where a molecule has no bound empty level, its LUMO is a state of its box. The dipole is the whole cell's, and is positive where its positive end is on top. Bader's charges are from VASP's smooth valence density, in basins that critic2 found, and in tests lay up to 0.23 e from those of our DFT code (about 6% of Si's, and 10% of H's). ", "each": [{"state": "the surface", "formula": "Ga₃₀P₃₀H₁₂", "forms_relaxed_by_dft": 1, "gap_eV": {"r²SCAN+rVV10": 1.88, "HSE06-D3(BJ)": 2.34}, "band_edges_from_the_vacuum_eV": {"r²SCAN+rVV10": {"highest_filled": -5.79, "lowest_empty": -3.92}, "HSE06-D3(BJ)": {"highest_filled": -6.03, "lowest_empty": -3.69}}, "dipole_e_Å": -0.24}, {"state": "GaCl in the gas", "formula": "GaCl", "bonded_neighbours_Å": {"Ga1": "Cl2 2.21", "Cl2": "Ga1 2.21"}, "bader_charges_e": {"Ga1": 0.64, "Cl2": -0.64}, "homo_lumo_gap_eV": {"r²SCAN+rVV10": 4.63, "HSE06-D3(BJ)": 5.14}}, {"state": "GaCl on the surface", "formula": "Ga₃₁P₃₀H₁₂Cl", "forms_relaxed_by_dft": 2, "bonded_neighbours_Å": {"Ga73": "Cl74 2.41, P3 2.51, Ga11 2.68", "Cl74": "Ga73 2.41, Ga12 2.42"}, "bader_charges_e": {"Ga73": 0.61, "Cl74": -0.62}, "gap_eV": {"r²SCAN+rVV10": 1.81, "HSE06-D3(BJ)": 2.28}, "band_edges_from_the_vacuum_eV": {"r²SCAN+rVV10": {"highest_filled": -5.65, "lowest_empty": -3.84}, "HSE06-D3(BJ)": {"highest_filled": -5.87, "lowest_empty": -3.59}}, "dipole_e_Å": -0.17, "positions_Å": "P3 7.63 1.21 15.02; Ga11 5.83 -3.00 14.78; Ga12 9.60 -3.03 14.82; Ga73 7.02 -0.99 16.09; Cl74 9.31 -1.51 16.68"}]}, "run_times": ["relaxations with the learned potential PET-MAD and D3(BJ) (74 atoms): 77 s on 8 vCPUs (Intel Xeon).", "r²SCAN+rVV10 relaxation in VASP, with the learned potential PET-MAD choosing the steps, 3 runs (72 to 74 atoms): 739 to 990 s each on 32 vCPUs (AMD EPYC, Intel Xeon).", "r²SCAN+rVV10 single point in VASP, after a rough start in RPBE, 3 runs (72 to 74 atoms): 318 to 462 s each on 32 vCPUs (AMD EPYC).", "rev-vdW-DF2 single point in VASP, after a rough start in RPBE, 2 runs (72 to 74 atoms): 246 to 280 s each on 32 vCPUs (AMD EPYC).", "RPBE single point in VASP, after a rough start in RPBE, 2 runs (72 to 74 atoms): 159 to 209 s each on 32 vCPUs (AMD EPYC).", "HSE06-D3(BJ) single point in VASP, after a rough start in RPBE, 2 runs (72 to 74 atoms): 1,335 to 2,102 s each on 32 vCPUs (AMD EPYC, Intel Xeon).", "r²SCAN+rVV10 relaxation of a molecule in VASP, with the learned potential PET-MAD choosing the steps (2 atoms): 158 s on 8 vCPUs (AMD EPYC).", "r²SCAN+rVV10 single point of a molecule in VASP, after a rough start in RPBE (2 atoms): 181 s on 8 vCPUs (AMD EPYC).", "rev-vdW-DF2 single point of a molecule in VASP, after a rough start in RPBE (2 atoms): 80 s on 8 vCPUs (AMD EPYC).", "RPBE single point of a molecule in VASP, after a rough start in RPBE (2 atoms): 27 s on 8 vCPUs (AMD EPYC).", "HSE06-D3(BJ) single point of a molecule in VASP, after a rough start in RPBE (2 atoms): 45 s on 8 vCPUs (AMD EPYC)."]}